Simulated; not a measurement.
{"formula": "Ti2NiZn", "space_group": "P4/mmm", "property": "optical response and colour of a metal", "method": {"name": "r²SCAN", "program": "dft", "known_error": "In our tests on 21 metals, its reflectance near 633 nm missed the measured one by 4 percentage points in the median, but by 19 to 28 in copper, TiN and AuAl₂, and in an earlier test by 38 in VN."}, "notes": ["The spectrum is that of independent particles, without local fields or spin–orbit coupling. The free electrons' damping isn't calculated, but taken as 0.1 eV. The transitions between bands are smeared by 0.1 eV, and their lifetimes, which would smooth peaks and dips, are left out.", "A reflectance is a flat surface's at normal incidence, and the colour is that of its mirror reflection in daylight. They and ε are means over polarisations. The film is free-standing and has that mean ε, and the sunlight is AM1.5G. The sphere is far smaller than the wavelength, and a value for a range is a mean over photon energy. The dip is the lowest clear local minimum from 390 to 750 nm, and its place is only rough.", "These are the figures of the magnetic order that is given, and can change much with that order. The plasma energy and colour can be far off if the moments are false.", "The lowest plasmon is taken as the first energy at which ε₁ rises through zero with an ε₂ under 2, or under 5 if that zero is sharp. The strongest peak of energy loss can lie far higher. Over 8 eV ε₁ often grazes zero, so the plasmon can be many eV wide, and another zero could have counted. Its energy hasn't been tested against measurement.", "The remaining notes are on the crystal's structure and ground state.", "r²SCAN can give a metal moments that are too large, or that the real one lacks, and can choose the wrong order."], "values": {"unscreened_plasma_energy_of_free_electrons_eV": 2.81, "least_unscreened_plasma_energy_over_polarisations_eV": 1.42, "polarisation_of_plasmon_and_onset": "across c", "lowest_plasmon_eV": 14.8, "interband_onset_eV": null, "reflectance_percent": {"450 nm": 46, "550 nm": 48, "633 nm": 49, "650 nm": 49}, "permittivity_at_633_nm": {"ε1": 3.8, "ε2": 18}, "dip_in_reflectance": {"wavelength_nm": 460, "reflectance_percent": 46}, "interband_ε2": {"0.5 eV": 55, "0.75 eV": 38, "1 eV": 36, "1.25 eV": 32, "1.5 eV": 20, "2 eV": 18, "3 eV": 16, "5 eV": 9.4}, "colour_CIELAB": {"L*": 75, "a*": 0, "b*": 2, "C*": 2}, "sunlight_absorbed_by_an_opaque_piece_percent": 46, "daylight_through_a_10_nm_film_percent": 26, "width_of_hyperbolic_range_eV": 0.0, "absorption_of_a_small_sphere_in_water_um2_per_um3": {"400 to 700 nm": 13, "700 to 1350 nm": 5.7}, "mean_interband_ε2_from_800_to_2500_nm": 35}, "structure": {"cell": {"a": 3.059, "c": 6.183}, "sites": [["Ti", "2g", 0, 0, 0.2337], ["Ni", "1c", 0.5, 0.5, 0], ["Zn", "1d", 0.5, 0.5, 0.5]], "relaxed_in": "r²SCAN", "starting_structure": "a calculated one from the Alexandria database"}, "ground_state": {"method": "r²SCAN", "program": "dft", "energy_above_hull_meV_per_atom": 43, "magnetic_order": "antiferromagnetic"}, "notes_on_the_results": {"notes": ["The free electrons' plasma energy is 2.81 eV (3.3 across c and 1.4 along c). The plasmon is given for light polarised across c, where the crystal conducts best. That polarisation's ε₁ first rises through zero at 0.90 eV, but with an ε₂ of 28 that is too damped to count as a plasmon. The lowest zero that is sharp, or has little loss, is the plasmon at 14.80 eV.", "Up to 8 eV, the mean ε₂ of the transitions between bands has a local peak of 8.1 at 7.2 eV. For light polarised across c, the ε₂ of the transitions between bands is already over 1 at 0.3 eV, the lowest energy that is looked at, so no onset is given. A clear window, in which it stays under 1 just above the plasmon, is looked for only where the plasmon lies under 5 eV.", "At 633 nm, depending on the polarisation, it reflects 48% across c and 52% along c, a contrast of 4 points.", "The absorption of a small sphere of it in water has no strong, clear peak between 0.5 and 5 eV, but rises to 59 μm² per μm³ by 5 eV. The sphere's plasmon needs ε₁ near −3.5 and a small ε₂.", "From 6.41 eV to 7.20 eV, ε₁ is negative for one polarisation and positive for another, and that is the widest of several such stretches. But to count as hyperbolic it has to be larger in size than ε₂ in both, and no such range is 0.05 eV wide. Within that stretch it comes nearest at 7.11 eV, where ε is −1.5 + 7.6i across c and 1.6 + 8.0i along c."]}, "run_times": {"this_property": ["r²SCAN single point with independent-particle optics (8 atoms, 1,936 k-points, 484-point k-mesh for the optics, 122 bands, k·p interpolation between the k-points, spin-polarised): 96 s on 16 vCPUs (Intel Xeon)."]}}